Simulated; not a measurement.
{"formula": "Y2Rh5InB2", "space_group": "P4/mbm", "property": "relaxed structure and formation energy", "method": {"name": "r²SCAN", "program": "dft", "known_error": "On alloys and other crystals with few anions or none in our tests, it missed measured formation enthalpies by 0.05 eV per atom and volumes by 1.5% on average. Its competing phases and elements may have used any of our builds. Put on one zero, their energies agreed within 0.13 meV per atom in nine of ten, but about one magnetic run in fifty ended in another state."}, "notes": ["A learned potential took the relaxation's first steps, and DFT finished it. No distortion of lower symmetry was looked for, except any that an order of spins or orbitals brings, so the crystal may be unstable against one.", "The hull is built from a list of measured and predicted phases of these elements, in the same method. Most of those were relaxed by a learned potential and then loosely by DFT, which in a few left the potential's cell as it was.", "In our tests the cohesive energies of 22 transition metals missed by 0.4 eV per atom on average, and a compound carries its elements' errors in proportion.", "The states at the Fermi level are averaged over about 0.1 eV.", "A label such as Rh1 counts that element's sites, in the structure's order.", "Our list of phases has no other structure of this formula, so none was compared."], "structure": {"cell": {"a": 9.612, "c": 3.203}, "sites": [["Y", "4g", 0.176, 0.676, 0], ["Rh", "2c", 0, 0.5, 0.5], ["Rh", "8j", 0.0705, 0.2269, 0.5], ["In", "2a", 0, 0, 0], ["B", "4g", 0.3793, 0.8793, 0]], "relaxed_in": "r²SCAN", "before_relaxation": {"source": "a calculated one from the Alexandria database", "space_group": "P4/mbm", "cell": {"a": 9.684, "c": 3.229}, "sites": [["Y", "4g", 0.176, 0.676, 0], ["Rh", "2c", 0, 0.5, 0.5], ["Rh", "8j", 0.0704, 0.2269, 0.5], ["In", "2a", 0, 0, 0], ["B", "4g", 0.379, 0.879, 0]]}}, "values": {"formation_energy_eV_per_atom": -0.85, "energy_above_hull_meV_per_atom": 0, "cohesive_energy_eV_per_atom": 5.87, "band_gap_eV": 0.0, "states_at_fermi_level_per_eV_per_atom": 0.31, "unenhanced_sommerfeld_coefficient_mJ_per_K2_per_mol_of_atoms": 0.73, "density_g_per_cm3": 9.3, "volume_Å3_per_atom": 14.79, "magnetic_order": "none", "dimensions_of_bonding": 3, "is_polar": false, "nearest_neighbours_Å": {"Rh–B": 2.22, "Y–B": 2.76, "Rh–In": 2.79}, "neighbours": {"Y": "3 B (1 at 2.76 and 2 at 2.90 Å), 10 Rh (2 at 2.88, 4 at 2.96 and 4 at 3.01 Å) and 2 Y at 3.20 Å", "Rh1": "4 B at 2.29 Å, 4 Rh at 2.71 Å and 4 Y at 2.88 Å", "Rh2": "2 B at 2.22 Å (92° apart), 2 Rh at 2.71 and 2.75 Å, 2 In at 2.79 Å and 4 Y (2 at 2.96 and 2 at 3.01 Å)", "In": "8 Rh at 2.79 Å and 2 In at 3.20 Å", "B": "6 Rh (4 at 2.22 and 2 at 2.29 Å) and 3 Y (1 at 2.76 and 2 at 2.90 Å) [BRh₆Y₃ tricapped trigonal prism]"}, "shortest_distances_of_other_pairs_Å": {"Y–In": 3.54}, "lowest_mixture_of_other_formulas": [{"formula": "Y2Rh5B4", "space_group": "Fmmm", "share_of_atoms": 0.44, "formation_energy_eV_per_atom": -0.789, "structure_is_by_analogy": true}, {"formula": "YRh2In", "space_group": "Fm-3m", "share_of_atoms": 0.28, "formation_energy_eV_per_atom": -0.81, "structure_is_from": "the Materials Project"}, {"formula": "YRh3B", "space_group": "Pm-3m", "share_of_atoms": 0.2, "formation_energy_eV_per_atom": -0.828, "structure_is_from": "the Materials Project"}, {"formula": "YRh4In3", "space_group": "P4/mmm", "share_of_atoms": 0.08, "formation_energy_eV_per_atom": -0.684, "structure_is_by_analogy": true}], "energy_above_that_mixture_meV_per_atom": -56}, "notes_on_the_results": {"notes": ["The formation energy is relative to hcp Y (ferromagnetic in r²SCAN, unlike the real metal; the moments lower that metal by about 40 meV per Y atom), fcc Rh, tetragonal In and α-rhombohedral B.", "The relaxed crystal is itself among the listed phases, one from Alexandria.", "No lower state came from starting with parallel spins."]}, "run_times": {"relaxation_and_ground_state": ["The learned potential PET-MAD, first guess at the structure, which DFT may not use (20 atoms): 9 s on 4 vCPUs (AMD EPYC).", "r²SCAN single point, 4 runs (20 atoms): from 23 s (108 k-points, light settings) to 48 s (108 k-points, spin-polarised, light settings) on 4 vCPUs (Intel Xeon), summing to 2.6 min.", "r²SCAN single point (20 atoms, 288 k-points): 11 s on 16 vCPUs (Intel Xeon).", "r²SCAN relaxation, 2 runs (20 atoms): 11 s (126 k-points, 5 steps) and 44 s (288 k-points, 4 steps) on 16 vCPUs (Intel Xeon).", "r²SCAN single point with band energies (20 atoms, 144 k-points, bands at 108 k-points): 43 s on 16 vCPUs (Intel Xeon).", "Together these used 40 vCPU-minutes."]}}